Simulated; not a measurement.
{"formula": "CaPd3V4O12", "space_group": "R-3", "property": "band gap", "method": {"name": "HSE06, without phonons or spin–orbit coupling", "program": "dft", "known_error": "In our tests on seven magnetic oxides of Ti or V, HSE06's gap was 0.9 to 2.2 eV wider than the measured one."}, "notes": ["The least direct gap is taken within one spin.", "HSE06's band edges were sought on its k-mesh, at points where the ground state's bands lie at or near their edges, and where its own levels pointed to a narrower gap. So a place that symmetry doesn't fix is usually taken from those bands, and is only rough.", "HSE06 can hold up moments and open a false gap in a compound that is really a metal, as many with one d electron or a mixed valence are.", "Coordinates of k are in the reciprocal axes of the conventional cell.", "The remaining notes are on the crystal's structure and ground state.", "The measured crystal that matches it was made under high pressure, and may be only metastable at normal pressure.", "r²SCAN+U can choose the wrong magnetic order, or give one to a crystal that really has none.", "A U can give moments to a compound with one d electron that really has none, as it does the metal SrVO₃, and VO₂, whose ions really pair.", "With a U, an order of the d orbitals can distort a crystal far more than it really does."], "caution": "The crystal's structure or ground state is in some doubt; see the notes after the results.", "structure": {"cell": {"a": 10.525, "c": 6.373}, "sites": [["Ca", "3a", 0, 0, 0], ["Pd", "9e", 0.5, 0, 0], ["V", "3b", 0, 0, 0.5], ["V", "9d", 0.5, 0, 0.5], ["O", "18f", 0.0211, 0.1568, 0.6836], ["O", "18f", 0.0421, 0.2605, 0.0683]], "relaxed_in": "r²SCAN+U (U = 1 eV on V)", "starting_structure": "a measured one from the Crystallography Open Database"}, "values": {"band_gap_eV": 1.21, "gap_type": "indirect, but nearly direct", "valence_top_at": "near k = (0.13, 0.16, 0)", "conduction_bottom_at": "Γ", "least_direct_gap_eV": 1.22, "least_direct_gap_at": "Γ", "sizes_of_the_largest_moments_within_atomic_spheres_μB": {"V": 0.83}}, "ground_state": {"method": "r²SCAN+U", "program": "dft", "energy_above_hull_meV_per_atom": 112, "band_gap_eV": 0.0, "magnetic_order": "ferromagnetic"}, "notes_on_the_results": {"notes": ["At their nearest, the two edges' k-points lie 0.17 Å⁻¹ apart.", "Both edges belong to the majority spin.", "The structure was relaxed as a metal's, since r²SCAN+U leaves it no gap.", "The remaining notes are on the crystal's structure and ground state.", "The crystal's relaxation began in space group Im-3 with 20 atoms in the primitive cell, and didn't keep that symmetry.", "The crystal comes out as a metal with its U, which suits insulators: a U favours moments, and an order of charges or orbitals that would open a gap can be missed."]}, "run_times": {"this_property": ["HSE06 single point with band energies, 2 runs (20 atoms, 100 k-points, spin-polarised): 4.2 min (bands at 12 k-points) and 4.4 min (bands at 7 k-points) on 16 vCPUs (AMD EPYC)."]}}